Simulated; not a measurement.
{"formula": "BaFeF5", "space_group": "C2/c", "property": "relaxed structure and formation energy", "method": {"name": "r²SCAN+U (U = 2.5 eV on Fe)", "program": "dft", "known_error": "On oxides and halides with a U in our tests, it missed measured formation enthalpies by 0.03 eV per atom and volumes by 1% on average. Its competing phases and elements may have used any of our builds. Put on one zero, their energies agreed within 0.13 meV per atom in nine of ten, but about one magnetic run in fifty ended in another state."}, "notes": ["A learned potential took the relaxation's first steps, and DFT finished it. No distortion of lower symmetry was looked for, except any that an order of spins or orbitals brings, so the crystal may be unstable against one.", "The hull is built from a list of measured and predicted phases of these elements, in the same method. Most of those were relaxed by a learned potential and then loosely by DFT, which in a few left the potential's cell as it was.", "The energies of the metals with a U, and of O₂, F₂ and Cl₂, each have a shift that is fitted to measured formation enthalpies.", "In our tests on fluorides of Cr and Co, the method favoured the metal's higher valence by about 0.2 eV per metal atom, which bears on the energy above the hull.", "A label such as F1 counts that element's sites, in the structure's order.", "The formation energy is relative to bcc Ba, Fe's fitted energy and F₂'s fitted energy.", "Its gap is called direct or indirect in the zone of the magnetic cell, which is twice as large as the crystal's primitive cell and folds its bands.", "In our tests on five chlorides and bromides, the gap in r²SCAN with a U was up to 1.5 eV too narrow. We have tested no fluoride, whose gap may be several eV too narrow.", "r²SCAN+U can choose the wrong magnetic order, or give one to a crystal that really has none."], "values": {"formation_energy_eV_per_atom": -3.323, "energy_above_hull_meV_per_atom": 36, "band_gap_eV": 3.6, "gap_is_direct": false, "least_direct_gap_eV": 3.61, "density_g_per_cm3": 4.52, "volume_Å3_per_atom": 15.11, "magnetic_order": "antiferromagnetic", "kind_of_order_is_decided_in_this_method": true, "net_moment_μB_per_formula_unit": 0.0, "dimensions_of_bonding": 3, "is_polar": false, "nearest_neighbours_Å": {"Fe–F": 1.91, "Ba–F": 2.69}, "neighbours": {"Ba": "9 F at 2.69 to 2.89 Å", "Fe": "6 F (2 at 1.91, 2 at 1.92 and 2 at 2.00 Å) [FeF₆ octahedron, angles 86 to 94°]", "F1": "2 Fe at 2.00 Å (144° apart) and 1 Ba at 2.78 Å", "F2": "1 Fe at 1.91 Å and 2 Ba at 2.69 and 2.89 Å", "F3": "1 Fe at 1.92 Å and 2 Ba at 2.69 and 2.72 Å"}, "shortest_distances_of_other_pairs_Å": {"Fe–Fe": 3.81, "Ba–Ba": 3.86, "Ba–Fe": 3.9}, "lowest_mixture_of_other_formulas": [{"formula": "Ba5Fe3F19", "space_group": "I4/m", "share_of_atoms": 0.551, "formation_energy_eV_per_atom": -3.545, "structure_is_by_analogy": true}, {"formula": "BaFe2F8", "space_group": "C2", "share_of_atoms": 0.449, "formation_energy_eV_per_atom": -3.092, "structure_is_by_analogy": true}], "energy_above_that_mixture_meV_per_atom": 19}, "measured": ["Measured on BaFeF5 (phase not stated): density 4.52 g/cm³ (tetragonal, calculated from X-ray cell, X-ray density).", "Measured on BaFeF5 (phase not stated): density 4.49 g/cm³ (tetragonal, directly measured density).", "Measured on BaFeF5 (P21/c): volume 15.30 Å³/atom (diffraction)."], "structure": {"cell": {"a": 7.471, "b": 7.443, "c": 7.622, "beta": 93.32}, "sites": [["Ba", "4e", 0, 0.4575, 0.25], ["Fe", "4a", 0, 0, 0], ["F", "4e", 0, 0.0834, 0.25], ["F", "8f", 0.0573, 0.2423, 0.5641], ["F", "8f", 0.2514, 0.0515, 0.9976]], "relaxed_in": "r²SCAN+U (U = 2.5 eV on Fe)", "before_relaxation": {"source": "a calculated one from the Alexandria database", "space_group": "C2/c", "cell": {"a": 7.692, "b": 7.568, "c": 7.719, "beta": 92.21}, "sites": [["Ba", "4e", 0, 0.4586, 0.25], ["Fe", "4a", 0, 0, 0], ["F", "4e", 0, 0.0801, 0.25], ["F", "8f", 0.0408, 0.2449, 0.5578], ["F", "8f", 0.2493, 0.0379, 0.9987]]}}, "notes_on_the_results": {"notes": ["Through its 9 F, Ba shares faces with 2 Ba, edges with 2 Fe, and corners with 6 Fe. Through its 6 F, Fe shares edges with 2 Ba, and corners with 6 Ba and 2 Fe (Fe–F–Fe 144°).", "The crystal lies 36 meV per atom above another structure of this formula, a measured one (COD 1000122) in space group P2_1/c. That structure has a formation energy of −3.359 eV per atom and 15.3 Å³ per atom, and is listed with 56 atoms in its primitive cell. On its own mesh of k-points, that structure's gap is 3.8 eV in r²SCAN+U (a full calculation may find another magnetic order, and a gap that differs by about 1 eV).", "Occupations of the d shells' natural orbitals, out of 1 for each spin, with U = 2.5 eV on Fe: Fe, majority 0.99 × 5 and minority 0.22, 0.18, 0.09, 0.08, 0.07."]}, "run_times": {"relaxation_and_ground_state": ["The learned potential PET-OMat, first guess at the structure, which DFT may not use (14 atoms): 7 s on 4 vCPUs (Intel Xeon).", "r²SCAN+U single point, 8 runs (14 atoms): from 12 s (45 k-points, light settings) to 26 s (45 k-points, spin-polarised) on 4 vCPUs (AMD EPYC), summing to 2.3 min.", "r²SCAN+U single point, 10 runs (spin-polarised): from 7 s (28 atoms, 24 k-points, light settings) to 21 s (28 atoms, 96 k-points) on 16 vCPUs (AMD EPYC), summing to 2.1 min.", "r²SCAN+U relaxation (14 atoms, 45 k-points, spin-polarised, 6 steps): 12 s on 16 vCPUs (AMD EPYC).", "r²SCAN+U single point with band energies, 2 runs (28 atoms, 96 k-points, spin-polarised): 25 s (bands at 15 k-points) and 42 s (bands at 46 k-points) on 16 vCPUs (AMD EPYC).", "Together these used 65 vCPU-minutes."]}}